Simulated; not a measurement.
{"material": "amorphous SiO₂/largely crystalline HfO₂ with an oxide layer of 50% Ca and 50% La", "family": "dipole layers between amorphous silica and largely crystalline hafnia", "design": {"dopant": "Ca", "codopant": "La", "share": 50}, "added_cations_1e14_per_cm2": {"Ca": 3.63, "La": 3.63}, "method": "Learned potentials made this structure. NEP89 quenched the two films, and PET-MAD relaxed them, and then, with every mass set to 25 u, melted the middle of the stack at 5000 K, held it at 3200 K for 4.5 ps, cooled it to 1400 K in 9 ps and then to 100 K, and relaxed it. r²SCAN at 500 eV (PAW, Γ point, dipole correction) then relaxed it for up to 12 steps, towards 0.12 eV/Å. Atoms tagged 0 stayed where the potentials put them, and those tagged 2 moved as one body. The undoped stacks' and crystalline oxides' values were calculated beforehand in the DFT code, with the same PAW files. A threshold shift is the vacuum step of a blank, which is the same stack with a layer of HfO₂, less this stack's.", "check_against_measurements": "This method missed its check: for six elements, differences between mean shifts were 0.32 V off, where 0.25 was allowed and predicting no change gives 0.44. That supports a large change's direction, and not its size. The other quantities are unchecked. No measured shift was compared for Ca.", "limits": "There is no silicon channel, gate metal or fixed charge, and the layer was put at the interface by hand. The potentials have no explicit long-range electrostatics. PET-MAD's energies favour large dipoles more than r²SCAN's do, so it probably exaggerates differences between layers. The slab's free faces can set its gap. The melt's height is fixed by an assumed volume for each oxide, which the added thickness mostly repeats.", "note": "This is one small glass. Its step scatters from glass to glass by 0.6 to 1.2 V, depending on the layer, so only the mean of many is a prediction. A state's shares are as the DFT code divides it among the atoms, and another division would give other shares.", "zero_of_the_shifts": "The blank only adds HfO₂ to HfO₂, which should shift nothing, yet its vacuum step lies 0.26 ± 0.05 V from that of the stack with no layer, for an unknown cause. So the zero of these shifts is unsure by about that much, and those from the blank were mostly more negative than the measured ones.", "threshold_shift_of_all_cells_V": {"mean": -0.722, "standard_error": 0.076, "cells": 127, "mean_from_the_stack_with_no_layer": -0.454}, "r2SCAN": {"vacuum_step_hafnia_less_silica_eV": -2.065, "slab_gap_eV": 3.374, "highest_filled_state_shares": {"Si": 0.04, "O": 0.95, "Hf": 0.0, "Ca": 0.01, "La": 0.0}, "lowest_empty_state_shares": {"Si": 0.0, "O": 0.39, "Hf": 0.61, "Ca": 0.0, "La": 0.0}, "threshold_shift_V": 0.27, "largest_force_left_eV_per_angstrom": 0.098, "dopants": {"Ca": {"effective_coordination_number": 4.34, "oxygen_bond_angstrom": 2.305, "share_of_its_oxygens_on_Si": 0.82, "share_of_its_oxygens_on_Hf": 0.12}, "La": {"effective_coordination_number": 4.91, "oxygen_bond_angstrom": 2.382, "share_of_its_oxygens_on_Si": 0.39, "share_of_its_oxygens_on_Hf": 0.61}}, "Si_O_Si_bridges": 40, "oxygens_on_one_Si": 16, "O_O_bonds": 0}, "structure_from_the_learned_potentials": {"cell_angstrom": [10.5, 10.5, 29.0], "elements": "Si O O Si O O Si O O O O O O O O O O O Si Si O Si O O O O Si Si O O Si O O Si Si O Si O Si Si O O O O Si Si O O O O O O O Si Si O O O Si Si Si O O Si O O O Si O O O Si O O O O Hf O O O O Hf O O O O Hf O O O O O O Hf O Hf O O Hf O O O O Hf Hf Hf Hf Hf O Hf Hf Hf Hf O Hf Hf Hf O Hf O O O O Hf O Hf O O O O O O O O O O Hf O O Hf O Hf O O Ca O O Ca O La O O O La La Ca La Ca O O O O", "tags": "001001101000110110010000100110111011001001111000011011011100100101110101111211211112112222121222212212221121211121221122111221112212122211222112111111111111111111", "positions_angstrom": [[9.808, 4.388, 6.061], [6.827, 3.411, 7.855], [0.816, 4.801, 12.252], [0.954, 9.727, 6.508], [6.502, 7.398, 5.512], [4.871, 6.805, 9.96], [2.97, 4.472, 9.195], [2.878, 5.903, 8.417], [8.643, 8.014, 9.779], [0.759, 0.532, 5.523], [5.803, 4.938, 6.064], [9.678, 7.114, 7.516], [9.541, 3.457, 14.758], [4.001, 1.42, 11.868], [9.866, 4.404, 7.676], [2.97, 8.34, 9.049], [9.623, 9.756, 11.823], [4.779, 7.23, 7.349], [6.358, 0.833, 6.496], [9.608, 9.24, 10.26], [8.28, 4.0, 5.667], [10.03, 7.358, 5.953], [0.396, 3.266, 5.568], [7.738, 0.859, 7.395], [6.1, 4.51, 10.274], [0.888, 8.255, 5.827], [6.811, 3.658, 6.258], [0.515, 6.142, 11.425], [2.996, 9.474, 11.281], [4.859, 0.7, 7.212], [10.377, 4.242, 9.245], [1.84, 7.103, 11.254], [4.255, 3.294, 13.617], [3.263, 0.778, 7.647], [5.823, 3.305, 9.154], [3.475, 4.738, 10.766], [3.914, 7.117, 8.692], [10.159, 9.804, 7.53], [5.097, 1.957, 13.11], [6.037, 6.415, 6.708], [4.265, 3.652, 8.674], [9.642, 2.54, 19.161], [6.103, 1.9, 9.796], [1.514, 3.752, 9.237], [4.979, 5.501, 10.95], [0.844, 1.93, 6.373], [7.196, 6.24, 7.866], [6.655, 10.052, 5.515], [10.175, 5.834, 5.386], [1.444, 0.923, 11.549], [10.496, 5.749, 9.909], [2.39, 1.992, 6.936], [0.663, 9.011, 9.939], [2.986, 0.555, 10.936], [7.415, 8.677, 5.91], [9.821, 6.855, 12.245], [9.447, 3.361, 10.215], [3.111, 0.851, 9.326], [9.21, 0.554, 8.042], [8.287, 7.394, 8.284], [0.29, 0.221, 12.53], [6.299, 2.237, 5.652], [8.869, 8.301, 5.265], [2.108, 8.434, 10.403], [10.222, 1.77, 7.573], [9.746, 8.872, 16.383], [6.591, 2.343, 12.71], [6.264, 7.808, 17.177], [7.6, 8.695, 7.552], [9.033, 0.168, 9.609], [2.43, 9.941, 7.176], [10.441, 2.166, 14.477], [4.253, 2.978, 17.981], [2.632, 5.476, 20.12], [6.187, 5.855, 19.985], [6.219, 9.039, 23.724], [6.01, 4.355, 17.895], [6.142, 6.252, 16.712], [2.721, 9.041, 23.726], [1.028, 5.619, 17.985], [9.783, 7.861, 19.391], [9.275, 9.471, 18.237], [2.608, 2.67, 19.901], [4.466, 6.636, 21.721], [0.034, 6.195, 15.28], [7.851, 5.78, 14.022], [4.464, 2.638, 23.297], [9.717, 6.6, 23.682], [0.968, 9.36, 21.912], [2.717, 3.787, 23.735], [6.537, 8.808, 15.974], [6.215, 1.345, 23.668], [2.569, 7.95, 19.339], [2.718, 10.476, 22.192], [0.96, 1.39, 21.712], [6.22, 10.476, 22.195], [4.463, 1.385, 21.712], [5.0, 0.987, 14.411], [9.719, 10.48, 22.198], [9.719, 9.043, 23.73], [9.828, 5.436, 20.14], [4.468, 9.358, 21.906], [7.968, 1.389, 21.716], [4.469, 7.892, 23.302], [0.908, 1.47, 19.405], [0.916, 6.769, 19.694], [0.965, 2.638, 23.302], [2.643, 4.09, 18.468], [6.212, 3.787, 23.725], [3.156, 9.57, 18.001], [8.134, 6.416, 19.545], [0.865, 9.981, 15.855], [7.97, 7.892, 23.303], [7.528, 7.96, 18.286], [6.216, 5.227, 22.201], [2.716, 5.227, 22.208], [4.285, 6.793, 19.611], [1.3, 2.726, 17.723], [0.968, 7.894, 23.307], [9.716, 1.348, 23.673], [4.698, 0.377, 17.884], [4.881, 8.156, 18.126], [2.636, 0.216, 16.368], [9.718, 5.23, 22.209], [7.971, 6.638, 21.72], [1.67, 6.318, 16.21], [2.847, 0.155, 19.782], [6.199, 0.366, 20.153], [7.968, 4.112, 21.915], [7.972, 9.361, 21.91], [4.24, 5.437, 18.234], [2.718, 6.599, 23.678], [9.622, 0.136, 20.061], [2.714, 1.345, 23.663], [0.967, 4.114, 21.92], [6.221, 6.596, 23.673], [7.896, 1.515, 19.629], [7.977, 0.464, 17.913], [4.463, 4.109, 21.91], [7.966, 2.641, 23.302], [9.715, 3.789, 23.734], [4.554, 1.555, 19.517], [2.763, 4.674, 16.157], [0.964, 6.641, 21.724], [2.356, 3.309, 12.319], [2.125, 8.238, 16.548], [0.733, 10.307, 18.075], [9.103, 4.454, 12.718], [10.22, 1.164, 15.74], [3.413, 2.318, 15.712], [0.787, 9.857, 13.809], [1.523, 2.4, 14.272], [6.244, 3.402, 16.232], [5.812, 5.073, 14.479], [8.976, 7.587, 14.248], [6.376, 0.522, 16.186], [9.742, 3.8, 17.104], [7.893, 1.823, 10.957], [5.234, 5.888, 12.448], [6.394, 2.846, 19.32], [8.011, 4.964, 18.18], [9.897, 1.509, 13.036]]}, "structure_after_r2SCAN": {"cell_angstrom": [10.5, 10.5, 29.0], "elements": "Si O O Si O O Si O O O O O O O O O O O Si Si O Si O O O O Si Si O O Si O O Si Si O Si O Si Si O O O O Si Si O O O O O O O Si Si O O O Si Si Si O O Si O O O Si O O O Si O O O O Hf O O O O Hf O O O O Hf O O O O O O Hf O Hf O O Hf O O O O Hf Hf Hf Hf Hf O Hf Hf Hf Hf O Hf Hf Hf O Hf O O O O Hf O Hf O O O O O O O O O O Hf O O Hf O Hf O O Ca O O Ca O La O O O La La Ca La Ca O O O O", "tags": "001001101000110110010000100110111011001001111000011011011100100101110101111211211112112222121222212212221121211121221122111221112212122211222112111111111111111111", "positions_angstrom": [[9.808, 4.388, 6.061], [6.827, 3.411, 7.855], [0.743, 4.863, 12.245], [0.954, 9.727, 6.508], [6.502, 7.398, 5.512], [4.906, 6.812, 9.919], [2.971, 4.476, 9.187], [2.878, 5.903, 8.417], [8.622, 8.01, 9.779], [0.759, 0.532, 5.523], [5.803, 4.938, 6.064], [9.678, 7.114, 7.516], [9.466, 3.548, 14.59], [3.949, 1.492, 11.802], [9.866, 4.404, 7.676], [2.981, 8.345, 9.067], [9.575, 9.767, 11.801], [4.779, 7.23, 7.349], [6.358, 0.833, 6.496], [9.589, 9.232, 10.249], [8.28, 4.0, 5.667], [10.03, 7.358, 5.953], [0.396, 3.266, 5.568], [7.738, 0.859, 7.395], [6.101, 4.502, 10.269], [0.888, 8.255, 5.827], [6.811, 3.658, 6.258], [0.488, 6.198, 11.402], [2.97, 9.516, 11.284], [4.859, 0.7, 7.212], [10.374, 4.268, 9.242], [1.841, 7.128, 11.264], [4.194, 3.406, 13.492], [3.263, 0.778, 7.647], [5.82, 3.297, 9.148], [3.48, 4.769, 10.749], [3.914, 7.117, 8.692], [10.159, 9.804, 7.53], [5.042, 2.064, 13.012], [6.037, 6.415, 6.708], [4.265, 3.652, 8.674], [9.545, 2.716, 18.971], [6.086, 1.889, 9.783], [1.51, 3.764, 9.259], [4.986, 5.517, 10.906], [0.844, 1.93, 6.373], [7.196, 6.24, 7.866], [6.655, 10.052, 5.515], [10.175, 5.834, 5.386], [1.391, 0.959, 11.461], [10.497, 5.786, 9.883], [2.39, 1.992, 6.936], [0.652, 9.021, 9.942], [2.949, 0.587, 10.902], [7.415, 8.677, 5.91], [9.789, 6.954, 12.174], [9.428, 3.405, 10.213], [3.098, 0.864, 9.305], [9.21, 0.554, 8.042], [8.287, 7.394, 8.284], [0.241, 0.269, 12.444], [6.299, 2.237, 5.652], [8.869, 8.301, 5.265], [2.104, 8.457, 10.406], [10.222, 1.77, 7.573], [9.673, 8.976, 16.247], [6.543, 2.442, 12.632], [6.197, 7.969, 17.014], [7.6, 8.695, 7.552], [9.027, 0.167, 9.603], [2.43, 9.941, 7.176], [10.355, 2.246, 14.341], [4.168, 3.155, 17.863], [2.545, 5.659, 19.964], [6.101, 6.023, 19.805], [6.127, 9.226, 23.549], [5.922, 4.522, 17.775], [6.054, 6.409, 16.585], [2.628, 9.229, 23.551], [1.004, 5.786, 17.823], [9.702, 8.032, 19.233], [9.184, 9.626, 18.08], [2.489, 2.848, 19.759], [4.373, 6.823, 21.546], [-0.072, 6.232, 15.265], [7.764, 5.87, 13.954], [4.371, 2.826, 23.123], [9.625, 6.787, 23.508], [0.875, 9.548, 21.737], [2.625, 3.974, 23.56], [6.5, 8.933, 15.787], [6.122, 1.533, 23.493], [2.497, 8.129, 19.181], [2.625, 10.663, 22.017], [0.867, 1.578, 21.538], [6.127, 10.664, 22.02], [4.371, 1.573, 21.537], [4.931, 1.105, 14.316], [9.626, 10.668, 22.023], [9.627, 9.231, 23.555], [9.756, 5.616, 19.963], [4.376, 9.546, 21.732], [7.875, 1.577, 21.541], [4.377, 8.08, 23.127], [0.799, 1.652, 19.214], [0.841, 6.952, 19.519], [0.872, 2.826, 23.128], [2.552, 4.253, 18.344], [6.12, 3.974, 23.55], [3.098, 9.729, 17.844], [8.061, 6.581, 19.374], [0.789, 10.103, 15.738], [7.878, 8.08, 23.128], [7.454, 8.12, 18.119], [6.123, 5.414, 22.026], [2.624, 5.415, 22.033], [4.204, 6.967, 19.436], [1.216, 2.905, 17.549], [0.876, 8.082, 23.132], [9.623, 1.535, 23.498], [4.632, 0.554, 17.706], [4.821, 8.326, 17.951], [2.541, 0.364, 16.245], [9.625, 5.417, 22.034], [7.878, 6.826, 21.545], [1.639, 6.458, 16.038], [2.772, 0.332, 19.605], [6.114, 0.526, 19.982], [7.876, 4.3, 21.74], [7.879, 9.548, 21.735], [4.138, 5.611, 18.077], [2.625, 6.787, 23.504], [9.521, 0.312, 19.896], [2.621, 1.532, 23.488], [0.874, 4.301, 21.745], [6.128, 6.784, 23.498], [7.821, 1.682, 19.451], [7.881, 0.615, 17.753], [4.37, 4.297, 21.735], [7.873, 2.828, 23.127], [9.622, 3.977, 23.56], [4.479, 1.708, 19.348], [2.754, 4.845, 15.96], [0.871, 6.828, 21.55], [2.27, 3.356, 12.216], [2.054, 8.377, 16.413], [0.618, 10.474, 17.92], [8.98, 4.573, 12.588], [10.098, 1.245, 15.589], [3.347, 2.45, 15.604], [0.773, 9.926, 13.712], [1.441, 2.463, 14.156], [6.168, 3.545, 16.127], [5.698, 5.206, 14.405], [8.891, 7.684, 14.195], [6.326, 0.66, 16.037], [9.673, 4.038, 16.889], [7.887, 1.835, 10.944], [5.237, 6.001, 12.374], [6.315, 3.012, 19.177], [7.932, 5.131, 18.018], [9.824, 1.551, 12.912]]}, "run_times": ["melt and quench of 2 cells with the learned potential PET-MAD, 64 runs (162 atoms): 2,109 to 5,651 s each on 4 vCPUs (AMD EPYC, Intel Xeon).", "r²SCAN relaxation, 128 runs (162 atoms): 99 to 1,797 s each on 16 vCPUs (AMD EPYC, Intel Xeon).", "HSE06 single point, 4 runs (162 atoms): 420 to 709 s each on 16 vCPUs (AMD EPYC)."]}